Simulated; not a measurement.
{"property": "core-level binding energies and their shifts (XPS)", "surface": "bare monoclinic HfO₂(001)", "species": "Si(OEt)4 (tetraethoxysilane), adsorbed whole. 1 of its O is bonded to 1 Hf of the surface; its Si is bonded to 1 O of the surface; 1 of its O is bonded to 2 Hf of the surface.", "structure_from": "r²SCAN+rVV10 in our DFT code relaxed it, after a search with a learned potential. It's the lowest structure found in which the adsorbate stays whole, but the search also met a lower product of a reaction. In that functional it lies at -3.65 eV from the clean slab and the free adsorbate.", "series": ["Core levels after adsorption of the compounds SiX4 on bare monoclinic HfO₂(001), changing the ligands", "Core levels after adsorption of Si(OEt)4 on monoclinic HfO₂(001), changing how the surface is ended"], "slab": "The slab was cut from the bulk crystal, with 4 trilayers, of which the lowest is held. Its back is bare and relaxed. Here its cell has 68 O, 32 Hf, Si, 8 C and 20 H in all, on 1.06 nm², which makes 0.95 of the added species per nm². The clean face is metastable, as a rearranged form of a slab of 96 atoms lies about 0.4 eV lower in r²SCAN+rVV10.", "definition": "A binding energy is the energy that takes one electron out of that atom's core shell, with the other electrons relaxed and the nuclei held, as in the main line of an X-ray photoelectron spectrum (XPS). It counts from the clean face's vacuum level, with the substrate's own lines held where they are on the clean face, as spectra are aligned in practice. A measured spectrum counts from the sample's Fermi level, and so lies several eV lower, so it's the distances between the lines here, the substrate's included, that compare with one. A shift is this line less the other, so that a positive one is a higher binding energy. Its initial-state part is the change in the depth of the shell's Kohn–Sham level without a hole, and its final-state part is the rest, which is negative where the hole is better screened. Satellites, multiplets and vibrations are left out.", "method": "Plane-wave PAW DFT in VASP 6.6.1, in r²SCAN, HSE06 and PBEsol, all on that one structure, with a cutoff of 450 eV, real-space projectors, Gaussian smearing of 0.05 eV, the Γ point, and the Coulomb kernel cut off across the vacuum. The PAW files are O, Hf_sv_GW, Si_GW, C and H. Each energy is the difference of two self-consistent total energies, with and without the hole (ΔSCF). The hole is spherical and has no spin, and the rest of the core is frozen. The runs have no spin. The electron leaves the slab. Our own classical correction turns the thin slab, with a hole in every cell, into a thick solid with one hole. It treats the hole as a charge in a layered dielectric (after Komsa and Pasquarello, Phys. Rev. Lett. 110, 095505, 2013), whose permittivity is the slab's own answer to a field in r²SCAN. With a hole the bands' fillings are held, with few or no empty bands, so VASP's warnings of too few bands and of their order are expected. The energy is minimised until a step gains under 3 meV, or for at most 16 steps (twice, if those still gain over 30), in PBEsol from the ground state's orbitals, and then in each other functional from the last one's. That aims at the state which grows out of the ground state, though where the hole pulls an empty level down, electrons can drift into it. Charges are Bader's, from critic2, and count the hole's own. They're only a rough guide to a shift, since a hole makes its atom's basin swell, and the border between two atoms of one element moves easily. So a species' gain of Bader electrons overstates what the hole draws from the slab, most of all where its atom is bonded to the surface. A bond here is a distance within about 0.4 Å of the sum of two covalent radii.", "scale": "The calculation gives only differences, so each functional is made to match one measured line of each element, which no shift depends on: Si 2p3/2 at 107.1 eV in SiH4 gas (our estimate from the 107.3 eV that Ozaki et al., 2016 give for Si 2p, which we take for the doublet's centre); O 1s at 539.9 eV in H2O gas (as given by Ozaki et al., 2016); C 1s at 290.84 eV in CH4 gas (as given by Wang and Chong, 2025); Hf 4f7/2 at 14.2 eV from the Fermi level in hafnium (as given by the X-Ray Data Booklet), with HSE06 made to match r²SCAN on HfCl4 gas instead. ", "known_errors": "Our lab check was on OH, water and small molecules on oxides, half of them on TiO₂. r²SCAN missed 14 measured shifts between two lines of one element in one sample by 0.30 eV on average, or 11% of their mean size (HSE06 by 0.31 eV and PBEsol by 0.29 eV), and by 1.1 at most, and had the right sign in 14 of the 14 of 0.2 eV or more. It missed 4 distances between lines of unlike elements by 0.34 eV on average, or 0.16% (HSE06 by 0.26 eV and PBEsol by 0.53 eV), and by 0.5 at most. That met our own marks. It had no case like this one, with such a species on this sort of substrate, so these values' errors may be larger. A transition metal's own line in a compound is less sure: r²SCAN missed 6 measured shifts of Ti, Cr, Fe and Co between gases by 0.45 eV on average, or 18% (HSE06 by 0.30 eV). The scale of Hf is set in a metallic crystal, and carries over to other materials less well. On such scales r²SCAN's binding energies of gases were off from measurements by -0.1 to +0.1 eV for Sn, -1.2 to -0.3 eV for Ti, -1.1 to -0.3 eV for Cr, +0.3 to +0.4 eV for Fe and +0.2 to +0.9 eV for Co (at most 0.3%), and no other element was tested. A distance between such a line and another element's has that error too, and shifts between like compounds should be surer. On the molecules by which we chose the PAW files, r²SCAN's shifts differed on average from those of all-electron PySCF, whose whole core relaxes, by 0.18 eV for Si (7%; 6 molecules; 0.11 eV in the final-state part alone), 0.03 eV for O (2%; 8 molecules; 0.05 eV in the final-state part alone), 0.05 eV for C (1%; 10 molecules; 0.03 eV in the final-state part alone) and 0.04 eV for Hf (2%; 3 molecules; 0.25 eV in the final-state part alone). In tests on a few insulators and semiconductors, a line moved by 0.03 eV on average and 0.16 at most with the holes twice as far apart, at the same coverage (21 holes, in PBEsol); by 0.03 eV on average and 0.10 at most with a thicker slab (9 holes, in PBEsol); by 0.01 eV on average and 0.08 at most with a finer k-mesh (15 holes, in PBEsol); by 0.03 eV on average and 0.13 at most with a cutoff of 600 eV and exact projectors (9 holes, in r²SCAN). Between our thin slabs of one compound, the distance of the substrate's own lines from each other varies by up to about 0.4 eV (0.7 in SrTiO₃). No shift of a surface species from a free molecule was checked against measurements, and such a one also has the error of the face's vacuum level. The lines are for this coverage, and include the field of the species in the other cells. In three PBEsol tests outside metals, a quarter of the coverage moved a line by 0.14 to 0.37 eV, or 14 to 27% of the species' change to the vacuum level. A line also depends on its structure: bonds 0.02 Å shorter moved one molecule's Hf 4f by 0.22 eV.", "doubts_on_the_structure": ["It counts as whole, but has 1 Si–O bond stretched by over 18%, and so has gone part of the way to a reaction."], "substrate": {"about": "Its own lines are of a hole on one atom near the clean slab's middle, which is only 5 Å under its outermost atoms, moved by their initial-state shifts to the mean of that element's atoms there.", "binding_energy_eV": {"Hf 4f7/2": {"r²SCAN": 22.11, "HSE06": 22.1, "PBEsol": 21.76}, "O 1s": {"r²SCAN": 536.05, "HSE06": 536.04, "PBEsol": 536.18}}, "standard_deviation_of_those_atoms'_levels_in_r²SCAN_eV": {"Hf": 0.02, "O": 0.19}, "electronic_permittivity_in_the_slab's_middle_in_r²SCAN": 4.2, "change_of_the_vacuum_level_from_the_clean_face's_in_r²SCAN_eV": -1.14}, "lines": [{"line": "Si 2p3/2", "atom": "Si1", "which_is": "Si in Si(OEt)4, bonded to 4 O, and to O of the surface", "atoms_like_it_with_itself": 1, "bond_lengths_ang": {"O": [1.63, 1.65, 1.82, 1.95], "surface O": [1.65]}, "height_over_the_clean_face's_outermost_heavy_atom_ang": 1.1, "binding_energy_eV": {"r²SCAN": 108.1, "HSE06": 108.16, "PBEsol": 107.86}, "shifts": [{"from": "free Si(OEt)4's Si bonded to 4 O", "eV": {"r²SCAN": 0.59, "HSE06": 0.61, "PBEsol": 0.51}, "initial-state_part_in_r²SCAN_eV": 1.9, "final-state_part_in_r²SCAN_eV": -1.31}], "in_r²SCAN": {"bader_charge_without_and_with_the_hole_e": [3.19, 3.31], "species'_gain_of_bader_electrons_with_the_hole": 0.3, "correction_for_the_hole's_images_already_included_eV": 3.33}}, {"line": "O 1s", "atom": "O2", "which_is": "O in Si(OEt)4, bonded to C and Si, and to 2 Hf of the surface", "atoms_like_it_with_itself": 1, "bond_lengths_ang": {"C": [1.47], "Si": [1.95], "surface Hf": [2.32, 2.39]}, "height_over_the_clean_face's_outermost_heavy_atom_ang": 0.6, "binding_energy_eV": {"r²SCAN": 537.61, "HSE06": 537.61, "PBEsol": 537.72}, "shifts": [{"from": "the substrate's own line", "eV": {"r²SCAN": 1.57, "HSE06": 1.57, "PBEsol": 1.54}, "initial-state_part_in_r²SCAN_eV": 1.03, "final-state_part_in_r²SCAN_eV": 0.54}, {"from": "free Si(OEt)4's O bonded to C and Si", "eV": {"r²SCAN": 0.06, "HSE06": 0.07, "PBEsol": 0.06}, "initial-state_part_in_r²SCAN_eV": 1.92, "final-state_part_in_r²SCAN_eV": -1.86}], "in_r²SCAN": {"bader_charge_without_and_with_the_hole_e": [-1.31, -0.79], "species'_gain_of_bader_electrons_with_the_hole": 0.2, "correction_for_the_hole's_images_already_included_eV": 3.28}}, {"line": "C 1s", "atom": "C3", "which_is": "C in Si(OEt)4, bonded to 2 H, O and C", "atoms_like_it_with_itself": 4, "bond_lengths_ang": {"H": [1.09, 1.1], "O": [1.43], "C": [1.51]}, "height_over_the_clean_face's_outermost_heavy_atom_ang": 2.4, "binding_energy_eV": {"r²SCAN": 291.96, "HSE06": 292.01, "PBEsol": 291.9}, "shifts": [{"from": "free Si(OEt)4's C bonded to 2 H, O and C", "eV": {"r²SCAN": -0.03, "HSE06": -0.03, "PBEsol": -0.09}, "initial-state_part_in_r²SCAN_eV": 1.08, "final-state_part_in_r²SCAN_eV": -1.11}], "in_r²SCAN": {"bader_charge_without_and_with_the_hole_e": [0.46, -0.59], "species'_gain_of_bader_electrons_with_the_hole": 0.14, "range_of_the_like_atoms'_initial-state_shifts_from_this_one_eV": [-0.09, 0.18], "correction_for_the_hole's_images_already_included_eV": 3.48}}, {"line": "O 1s", "atom": "O4", "which_is": "O in Si(OEt)4, bonded to C and Si, and to Hf of the surface", "atoms_like_it_with_itself": 1, "bond_lengths_ang": {"C": [1.45], "Si": [1.82], "surface Hf": [2.15]}, "height_over_the_clean_face's_outermost_heavy_atom_ang": 1.2, "binding_energy_eV": {"r²SCAN": 538.0, "HSE06": 537.99, "PBEsol": 538.05}, "shifts": [{"from": "the substrate's own line", "eV": {"r²SCAN": 1.95, "HSE06": 1.95, "PBEsol": 1.87}, "initial-state_part_in_r²SCAN_eV": 1.14, "final-state_part_in_r²SCAN_eV": 0.81}, {"from": "free Si(OEt)4's O bonded to C and Si", "eV": {"r²SCAN": 0.44, "HSE06": 0.45, "PBEsol": 0.39}, "initial-state_part_in_r²SCAN_eV": 2.02, "final-state_part_in_r²SCAN_eV": -1.58}], "in_r²SCAN": {"bader_charge_without_and_with_the_hole_e": [-1.35, -0.8], "species'_gain_of_bader_electrons_with_the_hole": 0.2, "correction_for_the_hole's_images_already_included_eV": 3.33}}, {"line": "O 1s", "atom": "O5", "which_is": "O in Si(OEt)4, bonded to C and Si", "atoms_like_it_with_itself": 2, "bond_lengths_ang": {"C": [1.43], "Si": [1.63]}, "height_over_the_clean_face's_outermost_heavy_atom_ang": 2.4, "binding_energy_eV": {"r²SCAN": 537.66, "HSE06": 537.64, "PBEsol": 537.72}, "shifts": [{"from": "the substrate's own line", "eV": {"r²SCAN": 1.62, "HSE06": 1.59, "PBEsol": 1.53}, "initial-state_part_in_r²SCAN_eV": 0.3, "final-state_part_in_r²SCAN_eV": 1.32}, {"from": "free Si(OEt)4's O bonded to C and Si", "eV": {"r²SCAN": 0.1, "HSE06": 0.09, "PBEsol": 0.05}, "initial-state_part_in_r²SCAN_eV": 1.17, "final-state_part_in_r²SCAN_eV": -1.07}], "in_r²SCAN": {"bader_charge_without_and_with_the_hole_e": [-1.39, -0.78], "species'_gain_of_bader_electrons_with_the_hole": 0.16, "range_of_the_like_atoms'_initial-state_shifts_from_this_one_eV": [0.0, 0.06], "correction_for_the_hole's_images_already_included_eV": 3.46}}, {"line": "C 1s", "atom": "C6", "which_is": "C in Si(OEt)4, bonded to 3 H and C", "atoms_like_it_with_itself": 4, "bond_lengths_ang": {"H": [1.09, 1.09, 1.09], "C": [1.51]}, "height_over_the_clean_face's_outermost_heavy_atom_ang": 3.2, "binding_energy_eV": {"r²SCAN": 290.43, "HSE06": 290.45, "PBEsol": 290.4}, "shifts": [{"from": "free Si(OEt)4's C bonded to 3 H and C", "eV": {"r²SCAN": 0.0, "HSE06": 0.0, "PBEsol": -0.04}, "initial-state_part_in_r²SCAN_eV": 0.89, "final-state_part_in_r²SCAN_eV": -0.89}], "in_r²SCAN": {"bader_charge_without_and_with_the_hole_e": [0.03, -1.12], "species'_gain_of_bader_electrons_with_the_hole": 0.11, "range_of_the_like_atoms'_initial-state_shifts_from_this_one_eV": [-0.07, 0.14], "correction_for_the_hole's_images_already_included_eV": 3.62}}, {"line": "Hf 4f7/2", "atom": "Hf7", "which_is": "surface Hf bonded to 6 O, and to O of the species", "atoms_like_it_with_itself": 1, "bond_lengths_ang": {"O": [2.03, 2.04, 2.12, 2.22, 2.24, 2.32], "species O": [2.32]}, "height_over_the_clean_face's_outermost_heavy_atom_ang": -1.1, "binding_energy_eV": {"r²SCAN": 22.45, "HSE06": 22.46, "PBEsol": 22.07}, "shifts": [{"from": "the substrate's own line", "eV": {"r²SCAN": 0.34, "HSE06": 0.36, "PBEsol": 0.31}, "initial-state_part_in_r²SCAN_eV": 0.29, "final-state_part_in_r²SCAN_eV": 0.05}], "in_r²SCAN": {"bader_charge_without_and_with_the_hole_e": [2.66, 2.79], "correction_for_the_hole's_images_already_included_eV": 3.08}}, {"line": "O 1s", "atom": "O8", "which_is": "surface O bonded to 2 Hf, and to Si of the species", "atoms_like_it_with_itself": 1, "bond_lengths_ang": {"Hf": [2.24, 2.25], "species Si": [1.65]}, "height_over_the_clean_face's_outermost_heavy_atom_ang": -0.5, "binding_energy_eV": {"r²SCAN": 536.38, "HSE06": 536.37, "PBEsol": 536.47}, "shifts": [{"from": "the substrate's own line", "eV": {"r²SCAN": 0.33, "HSE06": 0.33, "PBEsol": 0.28}, "initial-state_part_in_r²SCAN_eV": -0.16, "final-state_part_in_r²SCAN_eV": 0.49}], "in_r²SCAN": {"bader_charge_without_and_with_the_hole_e": [-1.48, -0.87], "correction_for_the_hole's_images_already_included_eV": 3.18}}, {"line": "Hf 4f7/2", "atom": "Hf9", "which_is": "surface Hf bonded to 5 O, and to O of the species", "atoms_like_it_with_itself": 2, "bond_lengths_ang": {"O": [1.96, 1.97, 2.06, 2.25, 2.26], "species O": [2.15]}, "height_over_the_clean_face's_outermost_heavy_atom_ang": -0.8, "binding_energy_eV": {"r²SCAN": 22.13, "HSE06": 22.14, "PBEsol": 21.78}, "shifts": [{"from": "the substrate's own line", "eV": {"r²SCAN": 0.02, "HSE06": 0.04, "PBEsol": 0.02}, "initial-state_part_in_r²SCAN_eV": -0.13, "final-state_part_in_r²SCAN_eV": 0.15}], "in_r²SCAN": {"bader_charge_without_and_with_the_hole_e": [2.6, 2.74], "range_of_the_like_atoms'_initial-state_shifts_from_this_one_eV": [0.0, 0.18], "correction_for_the_hole's_images_already_included_eV": 3.1}}], "agreement_of_the_functionals": {"shifts_whose_sign_they_agree_on": 7, "shifts_whose_sign_they_disagree_on": 0, "other_shifts_within_0.1_eV_of_zero_in_one_or_more": 5, "their_mean_span": "0.05 eV, or 9% of the shifts' mean size"}, "clean_face's_top_atoms'_binding_energies_in_r²SCAN_eV": ["O bonded to 2 Hf, 0.3 Å deep: 535.15", "Hf bonded to 5 O, 0.9 Å deep: 22.14", "Hf bonded to 6 O, 1.1 Å deep: 21.97", "O bonded to 3 Hf, 1.7 Å deep: 536.33", "O bonded to 4 Hf, 2.0 Å deep: 536.36", "O bonded to 4 Hf, 2.6 Å deep: 536.13"], "structure": {"about": "In Å, with z along the outward normal. The atoms with lines are numbered, and the rest of the species and the slab's nearest atoms follow.", "cell_ang": [[10.179, 0.0, 0.0], [0.0, 10.368, 0.0], [0.0, 0.0, 24.0]], "atoms": ["Si1 0.00 0.00 0.00", "O2 1.84 -0.42 -0.50", "C3 -1.13 -2.16 1.29", "O4 -1.72 0.59 0.05", "O5 0.53 0.90 1.25", "C6 1.63 2.89 2.03", "Hf7 1.01 -1.72 -2.24", "O8 -0.16 0.10 -1.64", "Hf9 -2.09 1.22 -1.97", "C -0.75 -3.58 1.60", "O -0.21 -1.60 0.34", "H -0.61 -4.17 0.69", "H -1.54 -4.05 2.20", "H 0.19 -3.64 2.16", "H -1.11 -1.55 2.20", "H -2.13 -2.12 0.86", "C 2.31 -1.68 1.65", "C 2.80 -0.77 0.55", "H 3.17 -1.85 2.31", "H 1.51 -1.24 2.25", "H 1.98 -2.63 1.25", "H 3.13 0.18 0.98", "H 3.64 -1.23 0.05", "C -3.82 0.31 1.27", "C -2.45 0.95 1.25", "H -4.41 0.64 0.42", "H -3.75 -0.78 1.25", "H -4.33 0.60 2.19", "H -2.55 2.04 1.25", "H -1.85 0.64 2.10", "C 0.32 2.26 1.61", "H 2.33 2.89 1.20", "H 1.46 3.92 2.35", "H 2.06 2.33 2.87", "H -0.40 2.30 2.43", "H -0.11 2.82 0.77", "O -0.83 2.50 -2.76", "O -3.31 2.51 -1.12", "O -0.71 -2.71 -2.70", "O 1.99 -3.15 -1.17", "O -2.75 -0.37 -3.11", "O 2.40 -0.48 -3.24", "O 1.96 -3.04 -3.75", "O -5.50 -0.07 -1.55", "O -3.19 2.16 -3.72", "O 0.05 -0.79 -4.13", "O -0.55 5.07 -1.38", "O -3.26 -2.78 -1.13", "Hf 2.95 1.09 -2.00", "O 1.79 2.51 -1.15", "Hf -2.02 -4.02 -2.05", "Hf -4.35 -1.48 -2.31", "Hf 0.65 3.74 -2.25", "Hf -1.66 3.26 -4.61", "O 4.39 -2.77 -2.85", "Hf -4.41 3.66 -2.30", "Hf 3.28 -4.22 -2.14", "Hf 3.47 -1.91 -4.65", "Hf -1.58 -1.89 -4.58", "O 1.93 2.05 -3.71"]}, "run_times": ["the ground state of a slab in VASP, in PBEsol and then r²SCAN and then HSE06, with its answer to a field (129 atoms): 1,844 s on 16 vCPUs (Intel Xeon).", "a core hole of a slab in VASP, in PBEsol and then r²SCAN and then HSE06, 9 runs (129 atoms): 1,317 to 1,725 s each on 16 vCPUs (AMD EPYC, Intel Xeon)."]}